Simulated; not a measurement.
{"formula": "Na3Sc2MoO6", "space_group": "C2/m", "property": "band gap", "method": {"name": "HSE06, without phonons or spin–orbit coupling", "program": "dft", "known_error": "In our one test on a magnet of a 4d or 5d metal HSE06's gap was about 2 eV wider than the measured one, and in 44 magnetic insulators of 3d metals it missed by 0.7 eV on average."}, "notes": ["Whether the gap is direct is judged in the zone of the magnetic cell, which is twice as large as the crystal's primitive cell and folds its bands.", "Excitations within a partly filled d shell can absorb light far below this gap.", "An atomic sphere holds only a third to three quarters of a 4d or 5d ion's spin.", "The remaining notes are on the crystal's structure and ground state.", "The gap in r²SCAN+U may be too narrow, but a U on Mo or W can also open a gap in a crystal that is really a metal.", "r²SCAN+U can choose the wrong magnetic order, or give one to a crystal that really has none."], "caution": "Some of these results are doubtful; see the notes after them.", "structure": {"cell": {"a": 5.473, "b": 9.48, "c": 5.694, "beta": 108.68}, "sites": [["Na", "2a", 0, 0, 0], ["Na", "4g", 0, 0.3347, 0], ["Sc", "4h", 0, 0.1668, 0.5], ["Mo", "2d", 0, 0.5, 0.5], ["O", "4i", 0.2308, 0, 0.7075], ["O", "8j", 0.2383, 0.3308, 0.7073]], "relaxed_in": "r²SCAN+U (U = 2.7 eV on Mo)", "starting_structure": "a calculated one from the Alexandria database"}, "values": {"band_gap_eV": 3.09, "gap_type": "direct", "least_direct_gap_eV": 3.09, "sizes_of_the_largest_moments_within_atomic_spheres_μB": {"Mo": 1.73}}, "ground_state": {"method": "r²SCAN+U", "program": "dft", "energy_above_hull_meV_per_atom": 0, "band_gap_eV": 3.13, "magnetic_order": "antiferromagnetic"}, "notes_on_the_results": {"notes": ["HSE06 can hold up moments and open a false gap in a compound of a 4d or 5d metal that is really a metal, as many ruthenates and molybdates are."]}, "run_times": {"this_property": ["HSE06 single point with band energies (24 atoms, 24 k-points, bands at 4 k-points, spin-polarised): 68 s on 16 vCPUs (Intel Xeon).", "PBEsol+U single point (24 atoms, 12 k-points, spin-polarised): 19 s on 4 vCPUs (Intel Xeon).", "HSE06 single point (24 atoms, 24 k-points, spin-polarised): 49 s on 16 vCPUs (Intel Xeon).", "Together these used 32 vCPU-minutes."]}}